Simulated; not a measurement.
{"material": "amorphous Hf₀.₇Sr₀.₃O₁.₇ on 4H-SiC", "family": "amorphous insulators on GaN and silicon carbide", "design": {"channel": "4H-SiC", "host": "Hf", "guest": "Sr", "share": 0.3, "nitrogen": 0}, "what": "one cell of amorphous Hf₀.₇Sr₀.₃O₁.₇", "formula": "Hf26Sr11O63", "method": "Quenched from the melt with the learned potential PET-MAD, which also gave the vibrations, and relaxed with its cell in r²SCAN (our DFT code). The gap with vibrations is from one snapshot, so its difference from the gap at rest is noisy. A gap is at Γ. It passes over one filled level for every 20 anions, and up to as many empty ones that are spread over fewer than ten atoms. The optical permittivity is from r²SCAN in VASP.", "check_against_measurements": {"summary": "Barriers for holes were compared with 18 photoemission values from three groups, mostly of simple oxides on GaN. A change of insulator within one group's values was 0.63 eV off, against 1.03 eV for predicting no change, but among the metal oxides alone it was hardly better than predicting no change. Barriers for electrons failed the same check (1.6 eV off, no better than no change), and oxynitrides, the interface's own dipole and the other properties are unchecked.", "properties": {"barrier for holes": {"bar": "missed, with an error in a change of 0.63 eV, where 0.5 was allowed and predicting no change gives 1.03", "least_change_taken_as_resolved": "0.65 eV"}}, "failed": {"barrier for electrons": "an error in a change of 1.63 eV, against a bar of 0.50 and 1.60 for predicting no change"}}, "known_limit": "Against 12 measured cases on GaN and SiC, ten of this method's conduction edges were within about 0.8 eV, as often high as low. MgO's was about 3 eV too low, and that of an oxide of Al and Ti 1.5 eV too high. So a change in the barrier for electrons between insulators was no better than predicting none.", "caveats": ["By our own rule, a cell is partly crystallised if its cations' strongest Bragg peak is over half a perfect crystal's. Glassy ones have 0.15 to 0.4 of it, and some lie between.", "The hybrid's gaps of these glasses can miss those of real films by about 2 eV either way. Silica's is 9.9 eV against a measured 8.9 (Afanas'ev and Stesmans, 2000), and MgO's barriers on GaN are 2.3 eV for holes and 0.1 for electrons, against a measured 1.2 and 2.8 (Supardan and colleagues, 2019)."], "quench_ps": 13.8, "partly_crystallised": false, "density_g_cm3": 7.347, "optical_permittivity_zz": 3.591, "gap_ev": {"r2scan": 4.353, "hse06": 5.356, "dielectric_dependent_pbe0": 6.36, "dielectric_dependent_pbe0_with_vibrations": 6.213}, "cations": {"Hf": {"anions_around": 5.885, "median_bond_angstrom": 2.077}, "Sr": {"anions_around": 6.273, "median_bond_angstrom": 2.545}}, "largest_force_left_ev_angstrom": 0.035, "structure_from_learned_potential": {"lattice_angstrom": [[11.469, 0.0, 0.0], [0.0, 11.469, 0.0], [0.0, 0.0, 11.469]], "sites_fractional": [["O", 0.1998, 0.6495, 0.9496], ["Sr", 0.5902, 0.7202, 0.1067], ["O", 0.5919, 0.0395, 0.4749], ["O", 0.554, 0.2749, 0.9594], ["Hf", 0.0851, 0.6931, 0.6937], ["Sr", 0.822, 0.5431, 0.7193], ["O", 0.6143, 0.2611, 0.2591], ["Hf", 0.2846, 0.4273, 0.3657], ["O", 0.3195, 0.4224, 0.1291], ["O", 0.8937, 0.409, 0.2736], ["Hf", 0.0913, 0.9933, 0.8493], ["O", 0.9657, 0.0485, 0.7258], ["O", 0.9194, 0.275, 0.6628], ["O", 0.8204, 0.8619, 0.3694], ["O", 0.9804, 0.702, 0.3597], ["Hf", 0.9983, 0.1373, 0.5713], ["Hf", 0.7752, 0.2876, 0.5609], ["Hf", 0.9018, 0.4597, 0.1002], ["O", 0.6686, 0.3684, 0.7171], ["Hf", 0.6348, 0.2214, 0.8075], ["O", 0.2322, 0.9561, 0.2596], ["O", 0.1191, 0.5197, 0.7349], ["Sr", 0.3862, 0.0892, 0.9569], ["Hf", 0.1094, 0.9951, 0.1341], ["O", 0.6309, 0.6116, 0.5789], ["O", 0.8051, 0.4489, 0.5208], ["O", 0.3251, 0.007, 0.6859], ["O", 0.721, 0.6615, 0.267], ["O", 0.7147, 0.1388, 0.6618], ["Sr", 0.6911, 0.4597, 0.3248], ["Sr", 0.4066, 0.4328, 0.9195], ["O", 0.0092, 0.8618, 0.172], ["Hf", 0.6611, 0.2349, 0.1005], ["O", 0.9928, 0.045, 0.9912], ["O", 0.3124, 0.3419, 0.7299], ["O", 0.4112, 0.6318, 0.0207], ["O", 0.4401, 0.8961, 0.0396], ["O", 0.8178, 0.1486, 0.1538], ["O", 0.1414, 0.8455, 0.7722], ["Sr", 0.6279, 0.8033, 0.4361], ["Hf", 0.5065, 0.0194, 0.6226], ["Hf", 0.866, 0.76, 0.2368], ["Hf", 0.5545, 0.4647, 0.5998], ["O", 0.9934, 0.2984, 0.0978], ["O", 0.6166, 0.9401, 0.7395], ["O", 0.0484, 0.1092, 0.253], ["Sr", 0.5584, 0.7286, 0.7458], ["O", 0.9757, 0.6748, 0.8405], ["Hf", 0.1744, 0.3191, 0.11], ["Hf", 0.2939, 0.8399, 0.6526], ["O", 0.0937, 0.5128, 0.1009], ["O", 0.6083, 0.3187, 0.4899], ["O", 0.1807, 0.133, 0.8138], ["O", 0.1488, 0.3346, 0.2905], ["O", 0.1835, 0.4478, 0.5065], ["O", 0.9258, 0.4514, 0.9198], ["O", 0.4826, 0.151, 0.7615], ["Hf", 0.9398, 0.8299, 0.4947], ["Hf", 0.2916, 0.1814, 0.6731], ["O", 0.3869, 0.2923, 0.3485], ["O", 0.8876, 0.2123, 0.4393], ["O", 0.6365, 0.0635, 0.0525], ["Hf", 0.3975, 0.9161, 0.208], ["O", 0.8379, 0.9068, 0.8792], ["O", 0.7794, 0.8469, 0.0875], ["Sr", 0.2383, 0.139, 0.3573], ["O", 0.3759, 0.8056, 0.8063], ["Hf", 0.0874, 0.5206, 0.9104], ["Sr", 0.1749, 0.772, 0.3388], ["O", 0.8854, 0.6378, 0.0883], ["O", 0.4517, 0.8526, 0.5747], ["O", 0.7739, 0.1437, 0.8894], ["O", 0.2054, 0.9382, 0.9813], ["O", 0.8151, 0.8641, 0.6134], ["Sr", 0.9758, 0.2471, 0.8718], ["O", 0.2637, 0.6638, 0.6529], ["O", 0.1327, 0.8082, 0.5506], ["Hf", 0.2847, 0.491, 0.6427], ["O", 0.4546, 0.5217, 0.7299], ["Hf", 0.5188, 0.182, 0.3893], ["O", 0.1605, 0.1849, 0.5586], ["O", 0.715, 0.6697, 0.8818], ["O", 0.001, 0.9913, 0.485], ["O", 0.2735, 0.767, 0.1464], ["O", 0.406, 0.4777, 0.5049], ["Hf", 0.7846, 0.9844, 0.7287], ["Hf", 0.3132, 0.7888, 0.9657], ["Sr", 0.991, 0.5031, 0.4394], ["Hf", 0.261, 0.59, 0.1223], ["O", 0.4448, 0.0681, 0.2753], ["Hf", 0.85, 0.7395, 0.9469], ["O", 0.4933, 0.8015, 0.2787], ["O", 0.2284, 0.1566, 0.0964], ["O", 0.4056, 0.1553, 0.5366], ["O", 0.7417, 0.3923, 0.091], ["O", 0.2594, 0.585, 0.2976], ["Hf", 0.9322, 0.2303, 0.2576], ["O", 0.9507, 0.666, 0.5928], ["Hf", 0.7993, 0.0159, 0.027], ["O", 0.1754, 0.3729, 0.9352]]}, "structure_after_r2scan": {"lattice_angstrom": [[11.344, -0.021, -0.247], [-0.021, 11.515, 0.072], [-0.247, 0.072, 11.447]], "sites_fractional": [["O", 0.208, 0.6389, 0.9353], ["Sr", 0.5808, 0.7323, 0.1192], ["O", 0.5827, 0.0324, 0.4655], ["O", 0.5621, 0.2597, 0.9551], ["Hf", 0.0838, 0.695, 0.6963], ["Sr", 0.8194, 0.5471, 0.7148], ["O", 0.6011, 0.2537, 0.2515], ["Hf", 0.2659, 0.4101, 0.3777], ["O", 0.3239, 0.4053, 0.0896], ["O", 0.8893, 0.4187, 0.2721], ["Hf", 0.0985, 0.9975, 0.8544], ["O", 0.9762, 0.068, 0.7329], ["O", 0.9145, 0.285, 0.6664], ["O", 0.8263, 0.8708, 0.3672], ["O", 0.0012, 0.7252, 0.3448], ["Hf", 0.0068, 0.1565, 0.5799], ["Hf", 0.7714, 0.2892, 0.557], ["Hf", 0.8945, 0.4626, 0.0969], ["O", 0.66, 0.3614, 0.7149], ["Hf", 0.6317, 0.2093, 0.8023], ["O", 0.2112, 0.9284, 0.2668], ["O", 0.1127, 0.5199, 0.7305], ["Sr", 0.4025, 0.087, 0.9746], ["Hf", 0.1036, 0.0082, 0.1386], ["O", 0.6252, 0.6136, 0.5796], ["O", 0.7945, 0.4529, 0.5201], ["O", 0.3105, 0.0139, 0.6155], ["O", 0.7262, 0.6678, 0.2736], ["O", 0.7089, 0.1377, 0.6549], ["Sr", 0.6826, 0.4578, 0.3122], ["Sr", 0.4449, 0.4376, 0.9192], ["O", 0.9503, 0.9153, 0.1489], ["Hf", 0.6706, 0.2246, 0.1047], ["O", 0.0006, 0.0644, 0.9854], ["O", 0.3166, 0.3465, 0.7437], ["O", 0.4205, 0.6319, 0.0157], ["O", 0.433, 0.8901, 0.055], ["O", 0.8314, 0.1564, 0.1578], ["O", 0.1383, 0.8504, 0.7721], ["Sr", 0.6364, 0.8029, 0.4461], ["Hf", 0.5077, 0.0137, 0.6137], ["Hf", 0.8644, 0.7704, 0.2335], ["Hf", 0.5531, 0.4633, 0.5954], ["O", 0.9863, 0.3066, 0.0968], ["O", 0.6293, 0.9295, 0.7248], ["O", 0.0583, 0.1135, 0.2649], ["Sr", 0.5447, 0.7253, 0.7489], ["O", 0.976, 0.6733, 0.8386], ["Hf", 0.1722, 0.3131, 0.0986], ["Hf", 0.291, 0.8482, 0.6564], ["O", 0.1028, 0.5085, 0.0908], ["O", 0.6059, 0.3246, 0.4748], ["O", 0.2252, 0.1052, 0.8186], ["O", 0.1276, 0.335, 0.2843], ["O", 0.17, 0.4844, 0.5015], ["O", 0.9117, 0.4597, 0.9167], ["O", 0.479, 0.1253, 0.7698], ["Hf", 0.9595, 0.8513, 0.4876], ["Hf", 0.31, 0.1862, 0.6827], ["O", 0.3597, 0.2715, 0.3507], ["O", 0.8921, 0.2228, 0.4425], ["O", 0.6495, 0.0548, 0.0643], ["Hf", 0.3803, 0.9055, 0.2182], ["O", 0.8574, 0.9049, 0.883], ["O", 0.76, 0.8328, 0.0736], ["Sr", 0.2308, 0.0946, 0.3991], ["O", 0.3753, 0.8399, 0.8176], ["Hf", 0.0808, 0.5146, 0.9055], ["Sr", 0.2161, 0.7276, 0.3622], ["O", 0.8943, 0.6423, 0.0926], ["O", 0.4502, 0.8433, 0.5816], ["O", 0.7696, 0.1262, 0.8834], ["O", 0.1904, 0.9226, 0.9976], ["O", 0.8455, 0.8911, 0.6101], ["Sr", 0.9531, 0.2498, 0.8777], ["O", 0.2688, 0.6674, 0.6689], ["O", 0.1407, 0.8074, 0.5481], ["Hf", 0.281, 0.4945, 0.6496], ["O", 0.4576, 0.5238, 0.7253], ["Hf", 0.5085, 0.1825, 0.3858], ["O", 0.1675, 0.2164, 0.5708], ["O", 0.7168, 0.6641, 0.8678], ["O", 0.0291, 0.0125, 0.4925], ["O", 0.2718, 0.7472, 0.1475], ["O", 0.3927, 0.4588, 0.5127], ["Hf", 0.7933, 0.9895, 0.7334], ["Hf", 0.304, 0.7879, 0.9667], ["Sr", 0.9707, 0.5275, 0.4374], ["Hf", 0.2739, 0.5752, 0.1105], ["O", 0.4242, 0.0582, 0.2818], ["Hf", 0.8479, 0.7361, 0.9443], ["O", 0.4767, 0.7942, 0.3], ["O", 0.2197, 0.1476, 0.0922], ["O", 0.4317, 0.1779, 0.5527], ["O", 0.7321, 0.396, 0.0895], ["O", 0.2949, 0.5494, 0.2846], ["Hf", 0.9511, 0.245, 0.2654], ["O", 0.9487, 0.6818, 0.585], ["Hf", 0.8172, 0.0038, 0.0395], ["O", 0.1401, 0.3523, 0.9252]]}, "run_times": ["r²SCAN and HSE06 on the channel's crystal in our DFT code (8 atoms): 8 s on 16 vCPUs (Intel Xeon).", "melt, quench and vibrations of the glass with PET-MAD, 6 runs (100 atoms): 2,120 to 2,501 s each on 4 vCPUs (AMD EPYC).", "r²SCAN relaxation of the glass in our DFT code, 6 runs (100 atoms): 233 to 700 s each on 16 vCPUs (AMD EPYC, Intel Xeon).", "levels of the glass in our DFT code, once with HSE06 and twice with dielectric-dependent PBE0, 6 runs (100 atoms): 541 to 2,048 s each on 16 vCPUs (AMD EPYC, Intel Xeon).", "melt and quench of the insulator on the channel with PET-MAD, 10 runs (272 atoms): 877 to 4,091 s each on 16 vCPUs (AMD EPYC).", "r²SCAN relaxation of the stack in our DFT code, 10 runs (368 atoms): 272 to 892 s each on 16 vCPUs (AMD EPYC, Intel Xeon)."]}